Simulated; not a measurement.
{"formula": "PdAu3", "space_group": "Pm-3m", "property": "optical response and colour of a metal", "method": {"name": "r²SCAN", "program": "dft", "known_error": "In our tests on 21 metals, its reflectance near 633 nm missed the measured one by 4 percentage points in the median, but by 19 to 28 in copper, TiN and AuAl₂, and in an earlier test by 38 in VN."}, "notes": ["The spectrum is that of independent particles, without local fields or spin–orbit coupling. The free electrons' damping isn't calculated, but taken as 0.1 eV. The transitions between bands are smeared by 0.1 eV, and their lifetimes, which would smooth peaks and dips, are left out.", "A reflectance is a flat surface's at normal incidence, and the colour is that of its mirror reflection in daylight. They and ε are means over polarisations. The film is free-standing and has that mean ε, and the sunlight is AM1.5G. The sphere is far smaller than the wavelength, and a value for a range is a mean over photon energy. The dip is the lowest clear local minimum from 390 to 750 nm, and its place is only rough.", "r²SCAN puts the filled d bands of Au too high, so any transitions from them begin too low, in a true metal by some tenths of an eV.", "The lowest plasmon is taken as the first energy at which ε₁ rises through zero with an ε₂ under 2, or under 5 if that zero is sharp. The strongest peak of energy loss can lie far higher. Over 8 eV ε₁ often grazes zero, so the plasmon can be many eV wide, and another zero could have counted. Its energy hasn't been tested against measurement."], "values": {"unscreened_plasma_energy_of_free_electrons_eV": 7.27, "lowest_plasmon_eV": 21.41, "interband_onset_eV": null, "reflectance_percent": {"450 nm": 54, "550 nm": 51, "633 nm": 59, "650 nm": 60}, "permittivity_at_633_nm": {"ε1": -6.3, "ε2": 14}, "dip_in_reflectance": {"wavelength_nm": 510, "reflectance_percent": 48}, "interband_ε2": {"0.5 eV": 5.1, "0.75 eV": 2.6, "1 eV": 11, "1.25 eV": 17, "1.5 eV": 16, "2 eV": 13, "3 eV": 12, "5 eV": 5.2}, "plasmonic_quality_−ε1/ε2_at_633_nm": 0.46, "colour_CIELAB": {"L*": 77, "a*": 7, "b*": -1, "C*": 7}, "sunlight_absorbed_by_an_opaque_piece_percent": 34, "daylight_through_a_10_nm_film_percent": 33, "absorption_of_a_small_sphere_in_water_um2_per_um3": {"400 to 700 nm": 19, "700 to 1350 nm": 5.8}, "mean_interband_ε2_from_800_to_2500_nm": 10}, "structure": {"cell": {"a": 4.067}, "sites": [["Pd", "1a", 0, 0, 0], ["Au", "3c", 0, 0.5, 0.5]], "relaxed_in": "r²SCAN", "starting_structure": "a calculated one from the Alexandria database"}, "ground_state": {"method": "r²SCAN", "program": "dft", "energy_above_hull_meV_per_atom": 7, "magnetic_order": "none"}, "notes_on_the_results": {"notes": ["The mean ε₁ first rises through zero at 5.49 eV, but with an ε₂ of 4.7 that is too damped to count as a plasmon. With such a loss a zero counts only if its width is under a fifth of its energy, and this one's width is more than that energy. The lowest zero that is sharp, or has little loss, is the plasmon at 21.41 eV.", "Up to 8 eV, the mean ε₂ of the transitions between bands has local peaks of 17 at 1.4 eV and 15 at 2.7 eV. It is already over 1 at 0.3 eV, the lowest energy that is looked at, so no onset is given. A clear window, in which it stays under 1 just above the plasmon, is looked for only where the plasmon lies under 5 eV.", "The absorption of a small sphere of it in water has no strong, clear peak between 0.5 and 5 eV, but rises to 75 μm² per μm³ by 5 eV. The sphere's plasmon needs ε₁ near −3.5 and a small ε₂.", "The remaining notes are on the crystal's structure and ground state.", "The crystal lies 7 meV per atom above another structure of this formula, one built by analogy with a form of PdCu₃, in space group P4/mmm."]}, "run_times": {"this_property": ["r²SCAN single point with independent-particle optics (4 atoms, 864 k-points, 64 bands, k·p interpolation between the k-points): 30 s on 4 vCPUs (Intel Xeon)."]}}